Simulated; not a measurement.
{"formula": "C2H2BrN3", "space_group": "Pbca", "property": "effective masses", "method": {"name": "r²SCAN+rVV10 without spin–orbit coupling or phonons, as the bare bands' conductivity masses, averaged over each edge's carriers at 300 K", "program": "The DFT code and BoltzTraP2 26.3.1"}, "notes": ["A carrier's mass is the harmonic mean over directions.", "The distance to the next band is the least at one k-point, among the states within 0.1 eV of the edge.", "The remaining notes are on the crystal's structure and ground state.", "In a crystal of molecules, the gap in r²SCAN+rVV10 was typically 35 to 45% narrower than by G₀W₀ in our tests."], "structure": {"cell": {"a": 7.872, "b": 9.873, "c": 10.443}, "sites": [["C", "8c", 0.1398, 0.1027, 0.3858], ["C", "8c", 0.2206, 0.5471, 0.5478], ["H", "8c", 0.1503, 0.5469, 0.6365], ["H", "8c", 0.2446, 0.1667, 1.0025], ["N", "8c", 0.1422, 0.5306, 0.8788], ["N", "8c", 0.2221, 0.1565, 0.4871], ["N", "8c", 0.2335, 0.564, 0.9843], ["Br", "8c", 0.0312, 0.2107, 0.2643]], "relaxed_in": "r²SCAN+rVV10", "starting_structure": "a measured one from the Crystallography Open Database"}, "values": {"electron_mass_mₑ": 4.5, "electron_masses_by_direction_mₑ": {"along c": 1.9, "along a": 8.4, "along b": 32}, "electron_density_of_states_mass_mₑ": 6.2, "effective_density_of_conduction_states_at_300_K_per_cm3": 3.8e+20, "conduction_bottom_at": "Γ", "distance_to_the_next_conduction_band_eV": 0.0, "hole_mass_mₑ": 3.8, "hole_masses_by_direction_mₑ": {"along a": 2.5, "along c": 3.3, "along b": 14}, "hole_density_of_states_mass_mₑ": 3.8, "effective_density_of_valence_states_at_300_K_per_cm3": 1.9e+20, "valence_top_at": "Γ", "distance_to_the_next_valence_band_eV": 0.0}, "ground_state": {"method": "r²SCAN+rVV10", "program": "dft", "energy_above_hull_meV_per_atom": 294, "magnetic_order": "none"}, "notes_on_the_results": {"notes": ["The remaining notes are on the crystal's structure and ground state.", "Its volume ends 6% smaller than in the measured structure from which it began. The calculation leaves out thermal and zero-point expansion."], "on_the_method": {"known_error": "We have no test on crystals of molecules or on bands as narrow as its electrons' and holes', whose masses depend strongly on the functional, and whose real carriers often hop as small polarons."}}, "run_times": {"this_property": ["r²SCAN+rVV10 single point with band energies, 5 runs (64 atoms, 3×3×3 k-mesh): from 20 s (bands at 20 k-points) to 1.8 min (bands at 193 k-points) on 16 vCPUs, summing to 6.0 min.", "BoltzTraP2, band interpolation and Boltzmann transport (64 atoms, 16 bands, 309 irreducible k-points): 4 s on 4 vCPUs (AMD EPYC).", "Together these used 95 vCPU-minutes."]}}